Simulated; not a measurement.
{"formula": "Y3O4Br", "space_group": "Cmcm", "property": "point defect", "of": {"defect": "O on Br's site"}, "method": {"name": "r²SCAN supercell at one k-point, searched from several starting structures in PBEsol, corrected for its size, and set against HSE06's band edges", "program": "VASP 6.6.1, with our DFT code for the band edges and the permittivity, and pydefect 0.10.1 for the correction"}, "notes": ["Charges from +3 to −1 were calculated, in a supercell of 80 atoms whose images lie 11.6 Å apart. There, at one mean-value k-point, away from Γ, VASP relaxed 16 defect structures with PBEsol, and then, with r²SCAN, the best at each charge that the defect held. A relaxation stops, often at its first step in the second functional, once it is predicted to gain under 4 meV more in the first or 8 meV in the second, and that gain is counted. One that runs out of steps may have up to 50 meV left. The size correction (after Kumagai and Oba) uses a static permittivity of 9.4 to 15.0 by axis.", "Only the nearest neighbours are listed, so longer bonds may be left out.", "The remaining notes are on the crystal's structure and ground state.", "The gap in r²SCAN is typically 20 to 30% too narrow, by our tests."], "caution": "Some of these results are doubtful; see the notes after them.", "values": {"stable_charges": null, "transition_levels": null, "formation_energy_with_fermi_level_at_valence_band_top_eV": null, "formation_energy_with_fermi_level_in_mid_gap_eV": null}, "structure": {"cell": {"a": 4.064, "b": 11.721, "c": 11.616}, "sites": [["Y", "4c", 0, 0.3819, 0.25], ["Y", "8f", 0, 0.3141, 0.603], ["O", "4c", 0, 0.5666, 0.25], ["O", "4c", 0, 0.809, 0.25], ["O", "8f", 0, 0.27, 0.0896], ["Br", "4a", 0, 0, 0]], "relaxed_in": "r²SCAN", "starting_structure": "a calculated one from the Materials Project"}, "ground_state": {"method": "r²SCAN", "program": "our DFT code", "energy_above_hull_meV_per_atom": 0, "magnetic_order": "none"}, "notes_on_the_results": {"notes": ["The band edges are HSE06's, by our DFT code, 5.8 eV apart. Aligned by the mean electrostatic potential, HSE06's valence-band top lies 0.73 eV below r²SCAN's, and its conduction-band bottom 0.09 eV above r²SCAN's, whose gap is 4.95 eV with the supercell's settings. Unless it is said below, a deep level stays put while those edges move, so its depth changes by that edge's shift.", "The defect's levels aren't settled, since at a charge of +3 and +1 a run didn't finish or didn't settle.", "The study goes on without counting those runs of the defect, so none of the numbers below is settled. As the Fermi level rises through the gap, the defect's charge goes from +2 to +1, then 0, then −1. (+2/+1) lies 0.45 eV above the valence-band top and 5.32 eV below the conduction-band bottom. (+1/0) lies 1.52 eV above the valence-band top and 4.26 eV below the conduction-band bottom. (0/−1) lies 1.87 eV above the valence-band top and 3.91 eV below the conduction-band bottom. A missing state could only deepen the acceptor level.", "At a charge of −1, it has 5 Y at 2.26 to 3.92 Å and 6 O at 2.81 to 3.49 Å, where Br had 10 Y at 3.21 to 3.87 Å and 12 O at 3.33 to 3.67 Å (of which 5 Y are now 4.36 to 5.26 Å away and 6 O are now 3.60 to 4.86 Å away), and lies 1.6 Å off the site. At a charge of 0, with one unpaired electron and 82% of the atoms' spin on one O, it has 5 Y at 2.44 to 3.92 Å, 1 Br at 2.75 Å and 6 O at 2.83 to 3.53 Å, where Br had 10 Y at 3.21 to 3.87 Å and 12 O at 3.33 to 3.67 Å (of which 5 Y are now 4.37 to 5.12 Å away and 6 O are now 3.59 to 4.78 Å away), and lies 1.6 Å off the site. At a charge of +1, it has 6 O at 1.52 to 3.49 Å and 3 Y at 2.30 to 2.63 Å, where Br had 10 Y at 3.21 to 3.87 Å and 12 O at 3.33 to 3.67 Å (of which 7 Y are now 4.04 to 5.39 Å away and 6 O are now 4.57 to 5.01 Å away), and lies 1.8 Å off the site. At a charge of +2, with one unpaired electron and 71% of the atoms' spin on two O, it has 6 O at 1.41 to 3.79 Å and 3 Y at 2.43 to 3.11 Å, where Br had 10 Y at 3.21 to 3.87 Å and 12 O at 3.33 to 3.67 Å (of which 7 Y are now 4.08 to 5.04 Å away and 6 O are now 4.18 to 4.78 Å away), and lies 1.6 Å off the site.", "Formation energy, not settled: 2.13 eV with the Fermi level in mid-gap (1.18 eV at the valence-band top and −0.75 eV at the conduction-band bottom), under the conditions of growth that favour the defect most, with chemical potentials, counted from the elements at 0 K, of −2.13 eV for O and −1.08 eV for Br, in equilibrium with Br₂ gas at 1000 K and 1 bar, solid Y₂O₃ from the Materials Project and solid YOBr from the Materials Project. Under the conditions that favour it least, it costs 2.16 eV more. Where the energy is below zero, the defect would form until it had moved the Fermi level.", "At a charge of 0 the defect can capture an electron from the conduction-band bottom, which frees 3.91 eV. Its luminescence isn't settled, since its levels aren't, so these numbers are only for information. The atoms then move, by 4.9 amu^½ Å in mass-weighted distance, and give 1.41 eV to phonons, so the emission peaks at 2.50 eV. Of that relaxation, 0.35 eV is the correction for the cell's size, mostly for the ions' polarisation beyond it. The motion and its forces are only those within the cell. By the forces that set off that motion, the phonons' mean energy is 35 meV, and so the Huang–Rhys factor is 40. That makes the band 0.52 eV wide at half its height in the cold, and 0.68 eV at 300 K. The two states' parabolas cross 1.1 eV up, which is the classical barrier to capture without light. Any error in HSE06's gap passes into these energies.", "At a charge of +3 and +1 at least one starting structure didn't settle, or rearranged the whole cell, and is left out."], "on_the_method": {"known_error": "This sort of defect wasn't checked systematically, but donors' levels deeper than 0.1 eV were 0.4 eV from measured ones on average, and anion vacancies' 0.6 eV; formation energies were 0.5 eV off for Schottky and Frenkel pairs, nearly all in halides, and a like calculation of neutral oxygen vacancies was 0.8 eV off."}}, "run_times": {"this_property": ["Our DFT code, r²SCAN single point (16 atoms, 40 k-points): 7 s on 4 vCPUs (Intel Xeon 6975P-C).", "Our DFT code, HSE06 single point with band energies (16 atoms, 24 k-points, bands at 1 k-point): 62 s on 16 vCPUs (AMD EPYC).", "Our DFT code, r²SCAN single point with band energies (16 atoms, 96 k-points, bands at 4 k-points): 12 s on 4 vCPUs (AMD EPYC).", "Our DFT code, r²SCAN DFPT Γ-point phonons, permittivity and Born charges with their ground state (16 atoms, 40 k-points, further k-points of its own for the field's response): 46 s on 16 vCPUs (AMD EPYC).", "pydefect, finite-size charge corrections, 17 runs: 2 to 3 s each on 4 vCPUs (AMD EPYC), summing to 45 s.", "Its runs, timed or not, include those on the perfect crystal, and any on an element, but not those behind its hull of competing phases."]}}